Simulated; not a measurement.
{"material": "amorphous Be₀.₇Ta₀.₃O₀.₈₈N₀.₃₈ on 4H-SiC", "family": "amorphous insulators on GaN and silicon carbide", "design": {"channel": "4H-SiC", "host": "Be", "guest": "Ta", "share": 0.3, "nitrogen": 0.3}, "what": "one cell of amorphous Be₀.₇Ta₀.₃O₀.₈₈N₀.₃₈", "formula": "Be40Ta17N21O51", "method": "Quenched from the melt with the learned potential PET-MAD, which also gave the vibrations, and relaxed with its cell in r²SCAN (our DFT code). The gap with vibrations is from one snapshot, so its difference from the gap at rest is noisy. A gap is at Γ. It passes over one filled level for every 20 anions, and up to as many empty ones that are spread over fewer than ten atoms. The optical permittivity is from r²SCAN in VASP.", "check_against_measurements": {"summary": "Barriers for holes were compared with 18 photoemission values from three groups, mostly of simple oxides on GaN. A change of insulator within one group's values was 0.63 eV off, against 1.03 eV for predicting no change, but among the metal oxides alone it was hardly better than predicting no change. Barriers for electrons failed the same check (1.6 eV off, no better than no change), and oxynitrides, the interface's own dipole and the other properties are unchecked.", "properties": {"barrier for holes": {"bar": "missed, with an error in a change of 0.63 eV, where 0.5 was allowed and predicting no change gives 1.03", "least_change_taken_as_resolved": "0.65 eV"}}, "failed": {"barrier for electrons": "an error in a change of 1.63 eV, against a bar of 0.50 and 1.60 for predicting no change"}}, "known_limit": "Against 12 measured cases on GaN and SiC, ten of this method's conduction edges were within about 0.8 eV, as often high as low. MgO's was about 3 eV too low, and that of an oxide of Al and Ti 1.5 eV too high. So a change in the barrier for electrons between insulators was no better than predicting none.", "caveats": ["By our own rule, a cell is partly crystallised if its cations' strongest Bragg peak is over half a perfect crystal's. Glassy ones have 0.15 to 0.4 of it, and some lie between.", "The hybrid's gaps of these glasses can miss those of real films by about 2 eV either way. Silica's is 9.9 eV against a measured 8.9 (Afanas'ev and Stesmans, 2000), and MgO's barriers on GaN are 2.3 eV for holes and 0.1 for electrons, against a measured 1.2 and 2.8 (Supardan and colleagues, 2019)."], "quench_ps": 14.7, "partly_crystallised": false, "density_g_cm3": 5.141, "optical_permittivity_zz": 3.81, "gap_ev": {"r2scan": 3.184, "hse06": 4.044, "dielectric_dependent_pbe0": 4.9, "dielectric_dependent_pbe0_with_vibrations": 4.954}, "cations": {"Be": {"anions_around": 3.4, "median_bond_angstrom": 1.614}, "Ta": {"anions_around": 4.941, "median_bond_angstrom": 1.96}}, "largest_force_left_ev_angstrom": 0.037, "structure_from_learned_potential": {"lattice_angstrom": [[11.391, 0.0, 0.0], [0.0, 11.391, 0.0], [0.0, 0.0, 11.391]], "sites_fractional": [["O", 0.2911, 0.0577, 0.9921], ["O", 0.9988, 0.7212, 0.4183], ["O", 0.2382, 0.9186, 0.8031], ["O", 0.6087, 0.3522, 0.0353], ["Be", 0.6024, 0.693, 0.5382], ["O", 0.2121, 0.7061, 0.886], ["O", 0.1476, 0.0603, 0.6387], ["Ta", 0.6279, 0.6524, 0.9531], ["O", 0.234, 0.1723, 0.4298], ["Be", 0.9796, 0.7656, 0.0927], ["Ta", 0.973, 0.4856, 0.7661], ["Ta", 0.4587, 0.4596, 0.2874], ["Ta", 0.4141, 0.6217, 0.648], ["Be", 0.0928, 0.6361, 0.8906], ["Be", 0.9365, 0.3196, 0.1758], ["Be", 0.6781, 0.2974, 0.6433], ["N", 0.7328, 0.7354, 0.8499], ["O", 0.4799, 0.1095, 0.2895], ["Be", 0.6688, 0.1166, 0.9683], ["Be", 0.6917, 0.2869, 0.1216], ["O", 0.2471, 0.5953, 0.5587], ["O", 0.7318, 0.5327, 0.3344], ["O", 0.993, 0.192, 0.8073], ["N", 0.9256, 0.8544, 0.9923], ["Be", 0.6279, 0.0422, 0.6169], ["Be", 0.9576, 0.9604, 0.2469], ["O", 0.6054, 0.0227, 0.4793], ["Ta", 0.7307, 0.9084, 0.3974], ["O", 0.4532, 0.9495, 0.8811], ["O", 0.7906, 0.3427, 0.2129], ["N", 0.2151, 0.2748, 0.6703], ["Be", 0.7979, 0.0919, 0.7569], ["O", 0.1148, 0.8254, 0.6323], ["O", 0.3762, 0.3979, 0.1664], ["Ta", 0.7476, 0.3755, 0.3927], ["Be", 0.5337, 0.9202, 0.9919], ["O", 0.0046, 0.577, 0.5876], ["N", 0.7156, 0.5783, 0.0695], ["N", 0.7143, 0.1576, 0.655], ["O", 0.3481, 0.9815, 0.5409], ["Be", 0.957, 0.0456, 0.4593], ["Be", 0.4809, 0.878, 0.7632], ["O", 0.2201, 0.2247, 0.1323], ["O", 0.3729, 0.1075, 0.7493], ["N", 0.246, 0.007, 0.2225], ["O", 0.6697, 0.9852, 0.2532], ["Be", 0.9441, 0.384, 0.0053], ["O", 0.8666, 0.8688, 0.3027], ["Be", 0.6808, 0.4876, 0.671], ["N", 0.2757, 0.7779, 0.1241], ["N", 0.4067, 0.7537, 0.7442], ["O", 0.8841, 0.0518, 0.1673], ["Be", 0.5289, 0.9882, 0.2374], ["O", 0.0545, 0.8754, 0.1668], ["Be", 0.8783, 0.6363, 0.5963], ["O", 0.7789, 0.1667, 0.8757], ["O", 0.0323, 0.2669, 0.2667], ["Be", 0.1866, 0.1212, 0.0437], ["O", 0.736, 0.2007, 0.4202], ["N", 0.4592, 0.7202, 0.498], ["Be", 0.1624, 0.9358, 0.6971], ["Be", 0.5413, 0.7318, 0.3674], ["Ta", 0.4352, 0.7752, 0.1598], ["O", 0.0798, 0.6597, 0.0367], ["N", 0.9253, 0.6686, 0.1955], ["O", 0.6673, 0.9727, 0.9709], ["Be", 0.8348, 0.6866, 0.7614], ["Be", 0.8938, 0.2391, 0.8969], ["O", 0.9882, 0.3684, 0.638], ["N", 0.5736, 0.3439, 0.3365], ["Be", 0.3391, 0.0145, 0.1101], ["Ta", 0.1645, 0.1368, 0.2885], ["O", 0.9636, 0.6444, 0.8229], ["Ta", 0.2633, 0.3887, 0.7985], ["O", 0.5593, 0.9736, 0.7058], ["Ta", 0.055, 0.2068, 0.6625], ["Ta", 0.5573, 0.1784, 0.4083], ["O", 0.9282, 0.2522, 0.04], ["Be", 0.8556, 0.8948, 0.6337], ["Be", 0.2405, 0.4812, 0.4743], ["Be", 0.7494, 0.0598, 0.1692], ["N", 0.5318, 0.7687, 0.0243], ["O", 0.6889, 0.1569, 0.0991], ["O", 0.587, 0.5932, 0.632], ["N", 0.8482, 0.9635, 0.7574], ["Ta", 0.1178, 0.708, 0.5252], ["O", 0.4906, 0.6309, 0.2608], ["O", 0.3562, 0.4608, 0.409], ["Be", 0.6706, 0.2205, 0.7986], ["Be", 0.036, 0.3608, 0.3619], ["O", 0.1223, 0.4283, 0.4428], ["Be", 0.0075, 0.4489, 0.5214], ["Be", 0.8045, 0.1296, 0.5378], ["O", 0.4656, 0.9579, 0.1139], ["N", 0.3511, 0.3308, 0.9345], ["O", 0.0631, 0.0689, 0.0335], ["Ta", 0.3105, 0.1412, 0.6019], ["N", 0.8385, 0.9786, 0.5111], ["Ta", 0.7965, 0.8866, 0.8958], ["N", 0.1248, 0.4843, 0.8356], ["O", 0.4526, 0.2098, 0.5329], ["N", 0.9629, 0.4556, 0.1203], ["O", 0.8576, 0.7584, 0.6385], ["O", 0.5273, 0.5332, 0.9], ["O", 0.8098, 0.5528, 0.6894], ["N", 0.6338, 0.3609, 0.7621], ["O", 0.9153, 0.4025, 0.4179], ["Be", 0.2034, 0.7185, 0.0188], ["Be", 0.3115, 0.3127, 0.0776], ["Be", 0.2839, 0.7896, 0.8129], ["O", 0.7041, 0.3969, 0.5529], ["Be", 0.9542, 0.1275, 0.0828], ["N", 0.3792, 0.4751, 0.7257], ["N", 0.4738, 0.8602, 0.3097], ["Ta", 0.5243, 0.366, 0.8984], ["O", 0.9508, 0.1624, 0.5356], ["O", 0.0327, 0.0363, 0.3463], ["N", 0.6722, 0.7582, 0.4351], ["O", 0.565, 0.168, 0.8757], ["O", 0.8964, 0.3874, 0.8781], ["Be", 0.0188, 0.5822, 0.1259], ["Be", 0.4995, 0.064, 0.8044], ["O", 0.2255, 0.7822, 0.4123], ["Ta", 0.8181, 0.5378, 0.1863], ["Be", 0.1903, 0.8802, 0.1866], ["Be", 0.3214, 0.0041, 0.8716], ["Be", 0.9299, 0.7499, 0.3088], ["Be", 0.0191, 0.942, 0.0454], ["Ta", 0.371, 0.8519, 0.4434]]}, "structure_after_r2scan": {"lattice_angstrom": [[11.283, -0.044, -0.109], [-0.044, 11.402, 0.126], [-0.109, 0.126, 11.418]], "sites_fractional": [["O", 0.2894, 0.0564, 0.9917], ["O", 0.9991, 0.7196, 0.4136], ["O", 0.2376, 0.9159, 0.8023], ["O", 0.6099, 0.352, 0.0294], ["Be", 0.603, 0.6929, 0.5418], ["O", 0.215, 0.7035, 0.8899], ["O", 0.1429, 0.0591, 0.6369], ["Ta", 0.6247, 0.6558, 0.9489], ["O", 0.2351, 0.1733, 0.4269], ["Be", 0.9804, 0.7662, 0.0918], ["Ta", 0.974, 0.4845, 0.7649], ["Ta", 0.4596, 0.4628, 0.2883], ["Ta", 0.415, 0.6217, 0.65], ["Be", 0.0929, 0.6356, 0.8933], ["Be", 0.9353, 0.3218, 0.1769], ["Be", 0.6795, 0.2978, 0.6399], ["N", 0.7337, 0.7372, 0.8472], ["O", 0.4754, 0.1074, 0.2892], ["Be", 0.6696, 0.1166, 0.9665], ["Be", 0.6926, 0.2865, 0.118], ["O", 0.2483, 0.5938, 0.5597], ["O", 0.7202, 0.5291, 0.3269], ["O", 0.9954, 0.1954, 0.8099], ["N", 0.9281, 0.8572, 0.9903], ["Be", 0.6289, 0.0411, 0.6191], ["Be", 0.9573, 0.9595, 0.2496], ["O", 0.6045, 0.0176, 0.4829], ["Ta", 0.7315, 0.9066, 0.3993], ["O", 0.4519, 0.9475, 0.8828], ["O", 0.7881, 0.341, 0.2124], ["N", 0.2137, 0.273, 0.6669], ["Be", 0.8006, 0.0938, 0.7569], ["O", 0.1186, 0.823, 0.6285], ["O", 0.3759, 0.4055, 0.1649], ["Ta", 0.744, 0.374, 0.3911], ["Be", 0.5353, 0.9197, 0.994], ["O", 0.0028, 0.5767, 0.5868], ["N", 0.7123, 0.5755, 0.0639], ["N", 0.7162, 0.1584, 0.6534], ["O", 0.343, 0.9804, 0.5419], ["Be", 0.9604, 0.0481, 0.4603], ["Be", 0.4808, 0.8773, 0.7662], ["O", 0.2239, 0.2247, 0.131], ["O", 0.3723, 0.1063, 0.7491], ["N", 0.2483, 0.0051, 0.2261], ["O", 0.6694, 0.9898, 0.2567], ["Be", 0.9387, 0.387, 0.0054], ["O", 0.8644, 0.8678, 0.303], ["Be", 0.6814, 0.4856, 0.671], ["N", 0.2759, 0.7804, 0.1266], ["N", 0.4071, 0.7519, 0.7456], ["O", 0.8836, 0.051, 0.1677], ["Be", 0.5277, 0.9886, 0.2401], ["O", 0.0526, 0.8748, 0.1709], ["Be", 0.8767, 0.6376, 0.5976], ["O", 0.7809, 0.1652, 0.875], ["O", 0.0333, 0.2689, 0.2676], ["Be", 0.1883, 0.1247, 0.0415], ["O", 0.7357, 0.199, 0.4192], ["N", 0.4587, 0.7233, 0.5019], ["Be", 0.1609, 0.9342, 0.6947], ["Be", 0.5414, 0.7332, 0.3709], ["Ta", 0.4376, 0.7776, 0.1615], ["O", 0.0796, 0.6614, 0.0383], ["N", 0.9218, 0.6693, 0.1917], ["O", 0.6688, 0.9734, 0.9722], ["Be", 0.8379, 0.6867, 0.7631], ["Be", 0.8955, 0.2413, 0.8968], ["O", 0.9852, 0.3681, 0.6382], ["N", 0.5684, 0.3399, 0.3405], ["Be", 0.3387, 0.0123, 0.1112], ["Ta", 0.166, 0.136, 0.2858], ["O", 0.9662, 0.6423, 0.8233], ["Ta", 0.2629, 0.385, 0.7969], ["O", 0.5603, 0.9737, 0.7101], ["Ta", 0.0529, 0.2059, 0.6629], ["Ta", 0.5558, 0.1729, 0.4085], ["O", 0.9269, 0.2546, 0.0415], ["Be", 0.8585, 0.8951, 0.6352], ["Be", 0.2426, 0.4813, 0.4757], ["Be", 0.7481, 0.0607, 0.1696], ["N", 0.5334, 0.7686, 0.026], ["O", 0.6879, 0.157, 0.0961], ["O", 0.5868, 0.5907, 0.6334], ["N", 0.8495, 0.9651, 0.7567], ["Ta", 0.1181, 0.7072, 0.5226], ["O", 0.4905, 0.6353, 0.2644], ["O", 0.3572, 0.4634, 0.4085], ["Be", 0.6709, 0.22, 0.7959], ["Be", 0.0361, 0.3605, 0.3634], ["O", 0.122, 0.429, 0.4457], ["Be", 0.0053, 0.4495, 0.5211], ["Be", 0.8051, 0.1303, 0.5357], ["O", 0.4673, 0.958, 0.1143], ["N", 0.3514, 0.3283, 0.9339], ["O", 0.063, 0.0729, 0.0398], ["Ta", 0.3098, 0.1404, 0.6008], ["N", 0.8413, 0.9789, 0.5114], ["Ta", 0.7958, 0.8887, 0.8948], ["N", 0.1278, 0.4828, 0.8348], ["O", 0.4543, 0.2051, 0.5343], ["N", 0.9599, 0.4573, 0.1201], ["O", 0.8614, 0.7593, 0.6407], ["O", 0.5279, 0.5342, 0.8946], ["O", 0.8089, 0.5545, 0.6912], ["N", 0.6364, 0.3597, 0.7577], ["O", 0.9143, 0.4058, 0.4136], ["Be", 0.2045, 0.7183, 0.0214], ["Be", 0.3148, 0.3156, 0.0776], ["Be", 0.2841, 0.7875, 0.8141], ["O", 0.7072, 0.3988, 0.5506], ["Be", 0.9528, 0.1302, 0.0851], ["N", 0.3825, 0.4676, 0.7245], ["N", 0.478, 0.8604, 0.3121], ["Ta", 0.5248, 0.367, 0.8915], ["O", 0.9511, 0.1659, 0.5307], ["O", 0.034, 0.0356, 0.3472], ["N", 0.6746, 0.7556, 0.439], ["O", 0.5653, 0.1679, 0.8727], ["O", 0.8933, 0.3883, 0.8773], ["Be", 0.0167, 0.5832, 0.1268], ["Be", 0.4992, 0.0628, 0.8049], ["O", 0.2269, 0.7811, 0.4097], ["Ta", 0.8147, 0.5378, 0.1841], ["Be", 0.1903, 0.8787, 0.1929], ["Be", 0.3195, 0.0012, 0.8734], ["Be", 0.9269, 0.749, 0.3043], ["Be", 0.0176, 0.9457, 0.0505], ["Ta", 0.3715, 0.8557, 0.4426]]}, "run_times": ["r²SCAN and HSE06 on the channel's crystal in our DFT code (8 atoms): 8 s on 16 vCPUs (Intel Xeon).", "melt, quench and vibrations of the glass with PET-MAD, 6 runs (129 atoms): 2,980 to 4,821 s each on 4 vCPUs (AMD EPYC).", "r²SCAN relaxation of the glass in our DFT code, 6 runs (129 atoms): 177 to 605 s each on 16 vCPUs (AMD EPYC, Intel Xeon).", "levels of the glass in our DFT code, once with HSE06 and twice with dielectric-dependent PBE0, 6 runs (129 atoms): 220 to 922 s each on 16 vCPUs (AMD EPYC, Intel Xeon).", "melt and quench of the insulator on the channel with PET-MAD, 10 runs (300 atoms): 934 to 1,247 s each on 16 vCPUs (AMD EPYC, Intel Xeon).", "r²SCAN relaxation of the stack in our DFT code, 10 runs (396 atoms): 188 to 365 s each on 16 vCPUs (AMD EPYC, Intel Xeon)."]}